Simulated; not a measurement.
{"formula": "FeCo3", "space_group": "P4/mmm", "property": "relaxed structure and formation energy", "method": {"name": "r²SCAN", "program": "dft", "known_error": "On magnetic metals in our tests, it missed measured formation enthalpies by 0.08 eV per atom and volumes by 2% on average. Its competing phases and elements may have used one too. Put on one zero, their energies agreed within 0.13 meV per atom in nine of ten, but about one magnetic run in fifty ended in another state."}, "notes": ["A learned potential took the relaxation's first steps, and DFT finished it. No distortion of lower symmetry was looked for, except any that an order of spins or orbitals brings, so the crystal may be unstable against one.", "The hull is built from a list of measured and predicted phases of these elements, in the same method. Most of those were relaxed by a learned potential and then loosely by DFT, which in a few left the potential's cell as it was.", "In our tests the cohesive energies of 22 transition metals missed by 0.4 eV per atom on average, and a compound carries its elements' errors in proportion.", "The states at the Fermi level are averaged over about 0.1 eV.", "A label such as Co1 counts that element's sites, in the structure's order.", "The formation energy is relative to ferromagnetic bcc Fe and ferromagnetic fcc Co (lower in r²SCAN than its usual form).", "r²SCAN puts the magnetic metals Cr, Fe and Co too low in energy beside many of their compounds, so one that has been made can seem unstable, most of all where that element is among its competing phases. In our tests, the formation energies of CoSb, Co₂P, Zr₂Co, HfCo₂, FeGe, FeSi and Cr₃Si lay about 0.1 to 0.2 eV per atom above measured ones, but those of Pt's alloys with Cr or Fe (CrPt₃, FePt, FePt₃ and Fe₃Pt) lay about as far below.", "r²SCAN can give a metal moments that are too large, or that the real one lacks, and can choose the wrong order."], "values": {"formation_energy_eV_per_atom": -0.109, "energy_above_hull_meV_per_atom": 1, "cohesive_energy_eV_per_atom": 4.82, "band_gap_eV": 0.0, "states_at_fermi_level_per_eV_per_atom": 0.62, "unenhanced_sommerfeld_coefficient_mJ_per_K2_per_mol_of_atoms": 1.46, "density_g_per_cm3": 8.64, "volume_Å3_per_atom": 11.18, "magnetic_order": "ferromagnetic", "kind_of_order_is_decided_in_this_method": true, "net_moment_μB_per_formula_unit": 8.56, "dimensions_of_bonding": 3, "is_polar": false, "nearest_neighbours_Å": {"Co–Co": 2.42, "Fe–Co": 2.44}, "neighbours": {"Fe": "9 Co (4 at 2.44, 4 at 2.45 and 1 at 2.83 Å) and 5 Fe (4 at 2.82 and 1 at 2.86 Å)", "Co1": "8 Fe at 2.45 Å and 6 Co (4 at 2.82 and 2 at 2.83 Å)", "Co2": "14 Co (8 at 2.42, 2 at 2.80 and 4 at 2.82 Å)", "Co3": "13 Co (8 at 2.42 to 2.45 and 5 at 2.75 to 2.82 Å) and 1 Fe at 2.83 Å", "Co4": "4 Fe at 2.44 Å and 10 Co (4 at 2.45 and 6 at 2.80 to 2.83 Å)"}, "lowest_mixture_of_other_formulas": [{"formula": "Fe3Co4", "space_group": "I4/mmm", "share_of_atoms": 0.583, "formation_energy_eV_per_atom": -0.189, "structure_is_from": "Alexandria"}, {"formula": "Co", "share_of_atoms": 0.417}], "energy_above_that_mixture_meV_per_atom": 1}, "structure": {"cell": {"a": 2.817, "c": 11.271}, "sites": [["Fe", "2g", 0, 0, 0.1269], ["Co", "1c", 0.5, 0.5, 0], ["Co", "1d", 0.5, 0.5, 0.5], ["Co", "2g", 0, 0, 0.3781], ["Co", "2h", 0.5, 0.5, 0.2515]], "relaxed_in": "r²SCAN", "before_relaxation": {"source": "a calculated one from the Alexandria database", "space_group": "P4/mmm", "cell": {"a": 2.832, "c": 11.286}, "sites": [["Fe", "2g", 0, 0, 0.1273], ["Co", "1c", 0.5, 0.5, 0], ["Co", "1d", 0.5, 0.5, 0.5], ["Co", "2g", 0, 0, 0.3781], ["Co", "2h", 0.5, 0.5, 0.2504]]}}, "notes_on_the_results": {"notes": ["Another structure of this formula, one from the Materials Project in space group Pm-3m, lies 95 meV per atom above the crystal."]}, "run_times": {"relaxation_and_ground_state": ["The learned potential PET-OMat, first guess at the structure, which DFT may not use (8 atoms): 9 s on 4 vCPUs (Intel Xeon).", "r²SCAN single point, 15 runs: from 9 s (8 atoms, 392 k-points, light settings) to 32 s (8 atoms, 972 k-points, spin-polarised) on 4 vCPUs (AMD EPYC), summing to 4.3 min.", "r²SCAN single point, 22 runs (16 atoms, spin-polarised, light settings): from 8 s (196 k-points) to 29 s (200 k-points) on 16 vCPUs, summing to 4.8 min.", "r²SCAN relaxation, 4 runs (spin-polarised): from 12 s (8 atoms, 400 k-points, 6 steps) to 31 s (16 atoms, 200 k-points, 7 steps) on 16 vCPUs (AMD EPYC), summing to 69 s.", "r²SCAN single point, 7 runs (8 atoms, 392 k-points, spin-polarised, light settings): 4.2 to 5.7 min each on 4 vCPUs (AMD EPYC), summing to 36 min.", "r²SCAN single point with band energies (8 atoms, 972 k-points, bands at 241 k-points, spin-polarised): 17 s on 16 vCPUs (AMD EPYC).", "Together these used 4.3 vCPU-hours."]}}